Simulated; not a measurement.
{"formula": "Rb3N2F9", "space_group": "P321", "property": "band gap", "method": {"name": "HSE06, without phonons or spin–orbit coupling, but for the values that name the coupling", "program": "dft"}, "caution": "The crystal's structure or ground state is in some doubt; see the notes after the results.", "values": {"band_gap_eV": 6.02, "gap_type": "direct", "valence_top_at": "Γ", "conduction_bottom_at": "Γ", "least_direct_gap_eV": 6.02, "band_gap_with_spin_orbit_eV": 6.02}, "structure": {"cell": {"a": 7.041, "c": 6.678}, "sites": [["Rb", "1a", 0, 0, 0], ["Rb", "2d", "1/3", "2/3", 0.1987], ["N", "2d", "1/3", "2/3", 0.7484], ["F", "3e", 0.3683, 0, 0], ["F", "6g", 0.1693, 0.688, 0.6517]], "relaxed_in": "r²SCAN+rVV10", "starting_structure": "a calculated one, made by putting other elements into a structure from the Materials Project or the Crystallography Open Database and relaxing it with the learned potential PET-OMat"}, "ground_state": {"method": "r²SCAN+rVV10", "program": "dft", "energy_above_hull_meV_per_atom": 109, "band_gap_eV": 4.58, "magnetic_order": "none"}, "notes_on_the_results": {"notes": ["The valence bands are as high at K, to within 0.01 eV.", "Spin–orbit coupling doesn't change the gap in r²SCAN on this structure, and so is taken not to change HSE06's.", "The remaining notes are on the crystal's structure and ground state.", "The crystal's strongest bonds, judged by their lengths, formed layers before its relaxation, and now form a three-dimensional network."], "on_the_method": {"known_error": "In our tests on 19 halides to which it gave over 6 eV, HSE06 was 2 eV narrower than the measured gap on average."}}, "run_times": {"this_property": ["HSE06 single point with band energies (14 atoms, 18 k-points, bands at 2 k-points): 16 s on 16 vCPUs (Intel Xeon).", "r²SCAN single point, 2 runs (14 atoms): 18 s (48 k-points) and 20 s (144 k-points) on 4 vCPUs (Intel Xeon).", "r²SCAN single point with band energies, 2 runs (14 atoms, 48 k-points): 23 s (bands at 16 k-points) and 29 s (bands at 40 k-points) on 4 vCPUs (Intel Xeon).", "r²SCAN+SOC single point with band energies (14 atoms, 48 k-points, with a search for the band edges over many further k-points): 25 s on 16 vCPUs (Intel Xeon).", "Together these used 17 vCPU-minutes.", "Of these, the runs added for a study of the band edges with spin–orbit coupling (methods run: r²SCAN, r²SCAN+SOC) used 13 vCPU-minutes.", "A calculation may also rest on runs that weren't added for it."]}}